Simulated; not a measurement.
{"formula": "Ga2SbTe4Cl7", "space_group": "P2_1/c", "property": "Mössbauer parameters", "of": {"nucleus": "121Sb"}, "method": {"name": "r²SCAN+rVV10", "program": "dft", "known_error": "In our tests its isomer shifts missed 16 measured ones by 0.5 mm/s on average, and its quadrupole couplings missed 83 measured ones of various elements, three of them Sb's, by 10% in the median."}, "notes": ["The parameters are for atoms at rest. Velocities are for the γ ray of 37.13 keV. The coupling is eQVzz, for the ground level's tabulated quadrupole moment Q of −543 mb (Stone, IAEA, INDC(NDS)-0833, 2021).", "The isomer shift is against InSb, from the density at the nucleus by a straight line that is fitted to the measured shifts of 16 sites. In our tests that line put InSb itself at +0.47 mm/s, and not at zero. How well it ranks similar crystals hasn't been tested.", "Spin–orbit coupling is left out, which can move the gradients at and beside Sb and Te. In our tests it moved some heavy elements' by next to nothing, and Bi's in Bi₂Se₃ by over half.", "The remaining notes are on the crystal's structure and ground state.", "The gap of a halide in r²SCAN+rVV10 is typically 25 to 35% too narrow, by our tests.", "With spin–orbit coupling a gap in r²SCAN+rVV10 is usually too narrow, so it needn't be nearer the real one than the gap without."], "caution": "The crystal's structure or ground state is in some doubt; see the notes after the results.", "structure": {"cell": {"a": 7.184, "b": 18.943, "c": 14.099, "beta": 115.84}, "sites": [["Ga", "4e", 0.0699, 0.221, 0.2631], ["Ga", "4e", 0.2676, 0.6468, 0.9509], ["Sb", "4e", 0.1779, 0.0191, 0.9125], ["Te", "4e", 0.1015, 0.6034, 0.5064], ["Te", "4e", 0.4491, 0.016, 0.2603], ["Te", "4e", 0.4669, 0.6145, 0.6874], ["Te", "4e", 0.492, 0.0818, 0.0961], ["Cl", "4e", 0.0038, 0.083, 0.6313], ["Cl", "4e", 0.0096, 0.1123, 0.2868], ["Cl", "4e", 0.1926, 0.2176, 0.9062], ["Cl", "4e", 0.2351, 0.2365, 0.169], ["Cl", "4e", 0.2608, 0.7378, 0.838], ["Cl", "4e", 0.2953, 0.6998, 0.0915], ["Cl", "4e", 0.4527, 0.0924, 0.527]], "relaxed_in": "r²SCAN+rVV10", "starting_structure": "a measured one from the Crystallography Open Database"}, "values": {"sites": {"Sb": {"isomer_shift_mm_per_s": -4.97, "quadrupole_coupling_mm_per_s": 8.74, "Vzz_1e21_V_per_m2": -19.9, "asymmetry": 0.38, "Vzz_axis": "at 47° to its shortest bond (to Te)"}}}, "ground_state": {"method": "r²SCAN+rVV10", "program": "dft", "energy_above_hull_meV_per_atom": 0, "magnetic_order": "none"}, "notes_on_the_results": {"notes": ["By Löwdin's projections, Sb's valence shell holds 1.89 s and 2.76 p electrons, of which the p orbital along the axis of Vzz holds 1.04 electrons, and the two across it 0.86 each on average. These counts move charge from anions to cations, so they compare only between sites with like neighbours, and to about 0.03 electron. In our tests an imbalance of under 0.2 electron followed the gradient poorly. In a few test crystals an s electron was worth about −19 mm/s of shift, and a p electron +1.", "The remaining notes are on the crystal's structure and ground state.", "The ground state's band edges weren't searched for again with spin–orbit coupling, so its gap with that may be too wide."]}, "run_times": {"this_property": ["r²SCAN+rVV10 single point with electric field gradients (56 atoms, 24 k-points): 2.0 min on 16 vCPUs (Intel Xeon).", "r²SCAN+rVV10 single point (56 atoms, 24 k-points): 85 s on 16 vCPUs (AMD EPYC).", "Together these used 55 vCPU-minutes."]}}